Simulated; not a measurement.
{"formula": "CsFePuSe3", "space_group": "Cmcm", "property": "magnetic ground state among collinear orders", "method": {"name": "r²SCAN+rVV10", "program": "dft", "known_error": "On compounds of Ce, Yb and the actinides in our tests, it told rightly whether a magnet has a net moment or is an antiferromagnet in 29 of 41, and gave moments to 30 of 43 that have no magnetic order."}, "notes": ["The moments are spins alone, and a site's is that within a sphere whose radius is about 0.4 of its atom's shortest bond.", "A label such as Se1 counts that element's sites, in the structure's order.", "The values with spin–orbit coupling rest on a further run, with no atom moved and the spins started along c. All the others leave it out. A small change in an actinide's spin doesn't show that the coupling matters little.", "A partly filled 5f shell has several states in r²SCAN, and a calculation can end in one that is up to 0.1 eV per atom above the lowest, with another gap and another ranking of the magnetic orders.", "The moments on plutonium are the spins alone, without the orbital moment, which opposes the spin and is usually as large or larger. The real moments on plutonium, and their order, may be quite different, or they may vanish. With five 5f electrons plutonium's real moment is about 1 μB at most, and with six it is zero, so a larger spin here doesn't mean a larger real moment.", "The fillings of the 5f orbitals in these states weren't compared, so some of the difference between them may not be a coupling of the spins.", "Plain r²SCAN's moments in the antiferromagnetic metals that we tested were about right where the measured ones are large, but 1 to 2 μB too high where those are about 2 μB or less. Plain r²SCAN also gives moments, small or large, to many metals that have no magnetic order.", "r²SCAN puts the filled 5f levels of plutonium too high and the empty ones too low, which can close a gap.", "r²SCAN puts the magnetic metals Cr, Fe and Co too low in energy beside many of their compounds, so this crystal's energy above the hull may be too high."], "caution": "Some of these results are doubtful; see the notes after them.", "structure": {"cell": {"a": 4.202, "b": 15.838, "c": 10.899}, "sites": [["Cs", "4c", 0, 0.2587, 0.25], ["Fe", "4c", 0, 0.5312, 0.25], ["Pu", "4a", 0, 0, 0], ["Se", "4c", 0, 0.9434, 0.25], ["Se", "8f", 0, 0.3822, 0.5657]], "relaxed_in": "r²SCAN+rVV10", "starting_structure": "a calculated one from the Alexandria database"}, "values": {"magnetic_order": "antiferromagnetic", "kind_of_order_is_decided_in_this_method": false, "net_moment_μB_per_formula_unit": 0.0, "site_moments_μB": {"Fe": [3.33, -3.33], "Pu": [4.72, -4.72], "Se1": [0.12, -0.12], "Se2": [0.11, -0.11]}, "with_spin_orbit": {"sizes_of_spin_moments_μB": {"Fe": 3.31, "Pu": 4.5}}, "without_it_on_the_same_k_points": {"sizes_of_spin_moments_μB": {"Fe": 3.34, "Pu": 4.72}}, "list_of_orders": [{"order": "the ground state's order (spins opposed in all of the Fe–Pu pairs at 3.51 Å, none of the Pu–Pu pairs at 5.52 Å, none of the Fe–Fe pairs at 5.61 Å and none of the Fe–Pu pairs at 7.93 Å)", "energy_meV_per_magnetic_atom": -89}, {"order": "Fe opposed to Pu (spins opposed in all of the Fe–Pu pairs at 3.51 Å, none of the Pu–Pu pairs at 5.52 Å, none of the Fe–Fe pairs at 5.61 Å and all of the Fe–Pu pairs at 7.93 Å)", "energy_meV_per_magnetic_atom": -89}, {"order": "spins opposed in half of the Fe–Pu pairs at 3.51 Å, all of the Pu–Pu pairs at 5.52 Å, none of the Fe–Fe pairs at 5.61 Å and half of the Fe–Pu pairs at 7.93 Å", "energy_meV_per_magnetic_atom": -58}, {"order": "parallel spins", "energy_meV_per_magnetic_atom": 0}]}, "ground_state": {"method": "r²SCAN+rVV10", "program": "dft", "energy_above_hull_meV_per_atom": 22}, "notes_on_the_results": {"notes": ["By their coarse meshes of k-points, the list's energies can be several meV off.", "The magnetic order is undecided, since the lowest states are too close to rank with confidence. One of them has a net moment of 1.0 μB per formula unit, and the values are for another. Spins are opposed in all of the Fe–Pu pairs at 3.48 Å and in none of the Fe–Fe pairs at 4.20 Å. The spins form alternating (012) layers, 2.6 Å apart. The pairs that Se bridges at over 140° are Pu–Se–Pu at 5.45 Å (144°), all parallel.", "This is the lowest state found from 11 collinear starts. The list's distances and energies, per Fe or Pu atom, are from rougher runs with fewer k-points, on the structure relaxed from parallel spins. With the two compared states relaxed and with the full k-points, this state lies 96 meV per Fe or Pu atom below parallel spins. The list leaves out further states, from −49 up.", "The ground state's bands, in r²SCAN+rVV10, touch or overlap only slightly, and that functional can close a real gap.", "Spin–orbit coupling takes the ground state's density of states at the Fermi level from 0.16 to 0.34 per eV per atom."]}}